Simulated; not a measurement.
{"material": "amorphous Si₅₆N₄₄ at 2.440 g/cm³", "family": "covalent amorphous films", "design": {"base": "Si", "second": "N", "second_percent": 44, "third": null, "third_percent": 0, "fourth": null, "fourth_percent": 0, "packing": 87}, "nominal_atomic_percent": {"N": 44.0, "Si": 56.0}, "method": "One cell of this glass, which learned potentials quenched from the melt and DFT then relaxed. One cell's values scatter about the glass's. Springs hindered gas molecules from forming while it was hot, and where there is Si they also hinder any O from bonding to C or H. The density is an input. So fast a quench leaves far more dangling bonds than a real film has, and the composition may really crystallise or unmix. VASP then calculated the cells in r²SCAN+rVV10 at one k-point, without spin. A cell counts as relaxed if no force is over 0.15 eV/Å. A learned potential proposes how the ions follow a strain or a field, and directions in which it slides are pinned. That can leave one cell's modulus a fifth too high. The moduli are Voigt's averages, an upper bound. Neighbours are counted within 0.4 Å of the sum of their covalent radii but not across four-membered rings, and their means are over the atoms other than hydrogen. The mean bond length averages each kind of bond's median, and leaves out bonds to hydrogen. The formation energy is from the elements' crystals and molecules, whose runs had their own cutoff and k-meshes, with no correction. The electrons' responses are plain r²SCAN's. The spectrum is of independent electrons on a finer mesh, with the empty bands raised by HSE06's shift. The index is at 633 nm, from ε∞ in a finite field, with that spectrum's dispersion. A defect's absorption can pull a cell's index below √ε∞.", "check_against_measurements": {"summary": "Against measurements on deposited films, at their measured densities, this method's mean error, and its root-mean-square error in a change, were: Young's modulus 15% high and 31% (9 cases, and 4 with no value); index 31% high and 76% (10 cases, and 7 with no value); dielectric constant κ 4% low and 23% (13 cases, and 1 with no value). Over amorphous materials of all sorts, they were 1% high and 2% for 50 bond lengths, and 1% high and 13% for 53 coordination numbers. The index did no better than predicting no change. No formation energy or thermal conductivity was compared.", "properties": {"Young's modulus": {"bar": "missed, with an error in a change of 31%, against a bar of 22% and 143% for predicting no change", "least_change_taken_as_resolved": "37%"}, "dielectric constant κ": {"bar": "missed, with an error in a change of 23%, against a bar of 15% and 40% for predicting no change", "least_change_taken_as_resolved": "27%"}, "mean bond length": {"bar": "missed, with an error in a change of 2.7% among films, against a bar of 2% and 22% for predicting no change", "least_change_taken_as_resolved": "4%"}, "mean coordination number": {"bar": "missed, with an error in a change of 13% (15% among films), against a bar of 10% and 69% for predicting no change", "least_change_taken_as_resolved": "17%"}}, "failed": {"refractive index": "an error in a change of 76%, against a bar of 3.5% and 18% for predicting no change"}}, "atoms_in_the_cell": {"N": 44, "Si": 56}, "density_g_per_cm3": 2.44, "youngs_modulus_gpa": 164.195, "mean_coordination": 3.54, "mean_bond_length_angstrom": 1.929, "formation_energy_ev_per_atom": -0.685, "pressure_gpa": -6.561, "bulk_modulus_gpa": 93.368, "shear_modulus_gpa": 68.023, "failures": [], "structure_from_the_learned_potential": {"cubic_cell_side_angstrom": 11.421, "positions_angstrom": {"N": [[0.437, 10.213, 10.271], [9.743, 2.521, 0.835], [0.707, 7.281, 10.88], [11.031, 2.558, 3.268], [4.837, 5.215, 5.123], [9.529, 3.794, 7.902], [5.079, 1.647, 1.909], [7.259, 1.982, 7.978], [6.419, 3.097, 4.135], [4.201, 3.952, 2.451], [2.704, 0.213, 11.022], [8.958, 2.51, 5.406], [10.162, 9.095, 0.737], [2.853, 5.763, 0.689], [0.675, 2.957, 7.62], [7.073, 3.821, 1.568], [5.05, 10.537, 0.602], [11.123, 4.453, 5.503], [0.438, 1.937, 10.293], [7.766, 8.22, 8.08], [0.374, 0.63, 1.244], [2.241, 2.001, 2.711], [6.822, 0.843, 5.574], [2.438, 10.392, 2.106], [9.951, 7.545, 9.778], [1.623, 4.824, 3.328], [3.191, 4.802, 7.468], [4.843, 2.727, 6.508], [5.482, 3.868, 8.941], [0.365, 5.725, 8.211], [7.106, 4.324, 6.595], [1.848, 4.308, 9.829], [3.427, 8.605, 0.116], [3.052, 2.069, 8.79], [7.877, 5.595, 9.076], [7.895, 3.096, 10.349], [10.329, 4.663, 10.425], [7.437, 1.013, 0.987], [5.432, 1.453, 10.439], [9.563, 0.06, 2.501], [5.545, 6.37, 7.581], [2.791, 6.912, 9.336], [3.262, 2.85, 0.136], [0.814, 3.789, 0.952]], "Si": [[8.283, 3.09, 6.948], [5.78, 0.71, 0.606], [11.044, 8.676, 10.753], [1.577, 0.417, 2.525], [7.142, 5.573, 2.052], [8.248, 7.263, 9.469], [0.504, 1.516, 6.582], [2.523, 0.471, 7.59], [7.852, 0.342, 2.6], [5.788, 3.86, 5.531], [8.603, 9.458, 7.138], [8.034, 2.659, 0.598], [1.398, 2.772, 9.134], [10.999, 3.262, 11.31], [7.618, 1.841, 4.435], [5.182, 8.988, 11.155], [4.155, 5.967, 6.543], [1.119, 10.126, 8.578], [10.719, 10.794, 7.179], [9.412, 6.267, 2.923], [11.097, 6.216, 9.832], [5.139, 6.248, 3.697], [6.504, 2.532, 9.476], [5.971, 1.428, 6.941], [1.052, 3.33, 2.616], [6.522, 5.079, 8.087], [5.319, 8.306, 4.919], [3.226, 5.421, 2.463], [10.424, 9.004, 5.647], [10.452, 1.437, 1.987], [2.812, 8.415, 8.357], [4.12, 3.398, 7.925], [11.1, 4.363, 7.29], [4.744, 10.981, 7.251], [3.302, 10.29, 0.639], [3.103, 7.993, 6.004], [8.997, 7.952, 1.354], [2.478, 7.188, 11.07], [0.899, 0.374, 11.023], [7.028, 7.435, 0.218], [8.915, 4.26, 9.49], [2.098, 5.516, 8.621], [6.792, 10.556, 5.826], [1.091, 9.736, 3.235], [0.995, 7.899, 4.859], [8.956, 8.534, 3.758], [3.673, 1.601, 10.439], [4.877, 9.333, 8.809], [10.635, 2.794, 4.96], [2.261, 4.244, 0.054], [3.601, 2.481, 1.786], [6.13, 7.99, 7.411], [10.354, 9.926, 2.271], [0.306, 5.598, 4.245], [5.776, 3.177, 2.542], [6.905, 9.684, 3.673]]}}, "structure_relaxed_by_dft": {"cubic_cell_side_angstrom": 11.421, "positions_angstrom": {"N": [[0.438, 10.225, 10.233], [9.762, 2.513, 0.809], [0.718, 7.29, 10.887], [11.022, 2.547, 3.264], [4.854, 5.23, 5.141], [9.554, 3.759, 7.909], [5.087, 1.669, 1.919], [7.245, 1.967, 7.979], [6.426, 3.102, 4.144], [4.201, 3.968, 2.488], [2.721, 0.241, 11.019], [8.947, 2.494, 5.399], [10.186, 9.115, 0.725], [2.834, 5.771, 0.735], [0.727, 2.918, 7.607], [7.086, 3.834, 1.571], [5.052, 10.56, 0.599], [11.136, 4.42, 5.504], [0.485, 1.949, 10.286], [7.726, 8.23, 8.128], [0.394, 0.633, 1.232], [2.235, 2.02, 2.732], [6.767, 0.839, 5.567], [2.44, 10.417, 2.114], [9.958, 7.54, 9.798], [1.613, 4.832, 3.335], [3.214, 4.831, 7.505], [4.85, 2.772, 6.531], [5.534, 3.909, 8.948], [0.377, 5.714, 8.205], [7.131, 4.325, 6.596], [1.791, 4.335, 9.863], [3.428, 8.624, 0.126], [3.16, 2.256, 8.905], [7.917, 5.594, 9.059], [7.919, 3.102, 10.346], [10.346, 4.665, 10.428], [7.442, 1.035, 1.01], [5.455, 1.493, 10.465], [9.576, 0.062, 2.485], [5.559, 6.39, 7.584], [2.81, 6.891, 9.392], [3.27, 2.872, 0.189], [0.814, 3.791, 0.967]], "Si": [[8.292, 3.072, 6.954], [5.788, 0.738, 0.615], [11.067, 8.686, 10.74], [1.569, 0.444, 2.529], [7.165, 5.593, 2.033], [8.256, 7.254, 9.487], [0.506, 1.466, 6.584], [2.189, 11.152, 6.759], [7.869, 0.342, 2.606], [5.798, 3.872, 5.541], [8.586, 9.453, 7.164], [8.051, 2.673, 0.595], [1.487, 2.756, 9.117], [11.035, 3.254, 11.287], [7.602, 1.834, 4.451], [5.173, 9.011, 11.152], [4.155, 5.98, 6.558], [1.029, 10.025, 8.5], [10.668, 10.769, 7.085], [9.418, 6.255, 2.907], [11.118, 6.208, 9.838], [5.123, 6.304, 3.757], [6.517, 2.554, 9.485], [5.927, 1.443, 6.941], [1.035, 3.335, 2.623], [6.549, 5.094, 8.081], [5.28, 8.401, 4.973], [3.22, 5.428, 2.49], [10.36, 8.901, 5.648], [10.467, 1.439, 1.964], [2.738, 8.378, 8.407], [4.13, 3.415, 7.981], [11.135, 4.324, 7.3], [4.631, 11.021, 7.232], [3.295, 10.322, 0.635], [3.053, 8.012, 6.077], [9.062, 7.937, 1.335], [2.486, 7.185, 11.106], [0.923, 0.384, 10.995], [7.049, 7.441, 0.238], [8.946, 4.253, 9.487], [2.103, 5.511, 8.65], [6.745, 10.538, 5.842], [1.136, 9.769, 3.265], [0.99, 7.904, 4.883], [8.954, 8.518, 3.728], [3.691, 1.667, 10.439], [4.795, 9.37, 8.808], [10.644, 2.744, 4.975], [2.257, 4.251, 0.067], [3.604, 2.494, 1.824], [6.096, 8.027, 7.432], [10.383, 9.927, 2.273], [0.317, 5.593, 4.282], [5.78, 3.201, 2.556], [6.923, 9.714, 3.645]]}}, "run_times": ["melt and quenches on learned NEPs in LAMMPS, and an anneal on PET-MAD-S 1.6, 6 runs (100 atoms): 4,408 to 4,628 s each on 4 vCPUs (AMD EPYC).", "r²SCAN+rVV10 relaxation in VASP, 6 runs (100 atoms): 258 to 697 s each on 16 vCPUs (AMD EPYC, Intel Xeon).", "r²SCAN response to a field in VASP, 4 runs (100 atoms): 2,142 to 2,507 s each on 16 vCPUs (AMD EPYC).", "r²SCAN response to a field in VASP (again, by damped steps, as the Born charges had missed their sum rule), 4 runs (100 atoms): 2,549 to 8,492 s each on 16 vCPUs (AMD EPYC).", "r²SCAN+rVV10 force constants in VASP, 4 runs (100 atoms): 505 to 871 s each on 16 vCPUs (AMD EPYC).", "r²SCAN+rVV10 elastic constants in VASP, 6 runs (100 atoms): 764 to 1,198 s each on 16 vCPUs (AMD EPYC, Intel Xeon).", "HSE06 levels in VASP, 4 runs (100 atoms): 105 to 160 s each on 16 vCPUs (AMD EPYC).", "r²SCAN optical spectrum in VASP, 4 runs (100 atoms): 436 to 715 s each on 16 vCPUs (AMD EPYC, Intel Xeon)."]}